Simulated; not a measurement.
{"formula": "KAuBrCl2", "space_group": "C2/m", "property": "band gap", "method": {"name": "HSE06, without phonons or spin–orbit coupling, but for the values that name the coupling", "program": "our DFT code", "known_error": "In our one test on a compound with trivalent Cu, Ag or Au, the mixed-valent AgO, HSE06's gap was a few tenths of an eV narrower than the measured one, though it often overstates other metals' gaps between d levels."}, "notes": ["HSE06's band edges were sought on its k-mesh, at points where the ground state's bands lie at or near their edges, and where its own levels pointed to a narrower gap. So a place that symmetry doesn't fix is usually taken from those bands, and is only rough.", "The change that spin–orbit coupling makes to the gap is from HSE06 made self-consistent with it.", "Coordinates of k are in the reciprocal axes of the conventional cell."], "values": {"band_gap_eV": 1.61, "gap_type": "indirect", "valence_top_at": "near k = (0.26, 0, −0.2)", "conduction_bottom_at": "zone-boundary point k = (0.5, 0.5, 0)", "least_direct_gap_eV": 1.64, "least_direct_gap_at": "near k = (0, 0.5, 0)", "band_gap_with_spin_orbit_eV": 1.5, "least_direct_gap_with_spin_orbit_eV": 1.55}, "structure": {"cell": {"a": 11.368, "b": 6.78, "c": 8.205, "beta": 114.69}, "sites": [["K", "4i", 0.2128, 0, 0.7153], ["Au", "2a", 0, 0, 0], ["Au", "2d", 0, 0.5, 0.5], ["Br", "4i", 0.2339, 0, 0.1261], ["Cl", "8j", 0.0583, 0.2584, 0.3468]], "relaxed_in": "r²SCAN+rVV10", "starting_structure": "a calculated one, made by putting other elements into a structure from the Materials Project or the Crystallography Open Database and relaxing it with the learned potential PET-OMat"}, "ground_state": {"method": "r²SCAN+rVV10", "program": "our DFT code", "energy_above_hull_meV_per_atom": 17, "band_gap_eV": 0.95, "band_gap_with_spin_orbit_eV": 0.79, "magnetic_order": "none"}, "repeats": [{"of": "relaxation and ground state", "report": ["VASP relaxed KAuBrCl₂ again in r²SCAN+rVV10, from our DFT code's structure but with its own starting spins, with VASP's own PAW files and energies of the elements. Our DFT code's values are in brackets.", "It has space group C2/m, with a = 11.417 Å (11.368 Å), b = 6.786 Å (6.780 Å), c = 8.161 Å (8.205 Å), β = 114.93° (114.69°), and no atom shifted by more than 0.020 Å within the cell.", "Formation energy: −1.122 eV per atom (−1.121).", "Volume: 28.67 Å³ per atom (28.73).", "Gap in HSE06: 1.55 eV (1.61).", "Gap in r²SCAN+rVV10: 0.92 eV (0.95).", "For the gap, VASP ran HSE06 on a coarse k-mesh. Its gap is corrected by the change in our DFT code's from that mesh to the ground state's, which is under 0.01 eV."], "run_times": {"this_calculation": ["The learned potential PET-OMat, finite-difference Hessian to precondition DFT's relaxation (10 atoms): 9 s on 4 vCPUs (Intel Xeon).", "Our DFT code, HSE06 single point with band energies (10 atoms, 12 k-points, bands at 3 k-points): 12 s on 16 vCPUs (Intel Xeon)."]}}], "notes_on_the_results": {"notes": ["In hindsight, the test on AgO probably shows no error of HSE06's."]}, "run_times": {"this_property": ["Our DFT code, HSE06 single point with band energies, 2 runs (10 atoms): 12 s (16 k-points, bands at 2 k-points) and 25 s (48 k-points, bands at 7 k-points) on 16 vCPUs (Intel Xeon).", "Our DFT code, HSE06+SOC single point with band energies (10 atoms, 16 k-points, bands at 2 k-points): 45 s on 16 vCPUs (AMD EPYC).", "Together these used 22 vCPU-minutes."]}}